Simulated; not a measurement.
{"formula": "CeSi", "space_group": "Pnma", "property": "a structure, formation energy and energy above competing phases from up to four learned potentials", "method": {"name": "a look by learned potentials, starting from the crystal as relaxed in r²SCAN", "program": "UPET 0.3.1; MACE 0.3.16; ASE 3.30", "run_in": "the learned potential PET-OMATPES", "as_run": ["Learned potentials relaxed the crystal again, with its symmetry kept, so the structure and all values here come from their relaxations and not from DFT's. They give no moments and no gap. This is PET-OMATPES's structure."], "in_general": "Up to four learned potentials, and not DFT, relax the crystal, its elements and its likeliest competing phases: PET-MAD 1.6 and PET-OMATPES, which learned r²SCAN, and PET-OMat and MACE-MPA-0, which learned PBE. The first that suits it gives the values. None has dispersion or tells magnetic orders apart. For nine in ten dense, nonmagnetic crystals, volume was within 1% of r²SCAN's, and energy above competing phases within 25 meV per atom. ASE relaxes each structure, and our own scripts compare their energies. A gas is taken as a solid, with a fixed correction to r²SCAN's gas in the potentials that learned that functional."}, "notes": ["potential | learned from | space group | volume (Å³ per atom) | formation energy (eV per atom) | height above the lowest mixture (meV per atom) | height above the formula's lowest other listed structure (meV per atom)", "PET-MAD is left out, since it didn't learn Ce soundly.", "Fixed settings of the potentials' relaxations of a crystal and its competing phases, unless a run says otherwise: BFGS moves the atoms and the cell together, in steps of up to 0.15 Å, until the forces are under 0.003 eV/Å or ten energies in a row lie within 0.04 meV per atom. It stops after 300 steps, or fewer in a cell of over 20 atoms, and has then settled only if its energy moved by under 2 meV per atom in the last fifth of those steps."], "structure": {"cell": {"a": 8.281, "b": 3.962, "c": 5.962}, "sites": [["Ce", "4c", 0.1795, 0.25, 0.1147], ["Si", "4c", 0.0334, 0.25, 0.6149]], "relaxed_in": "r²SCAN", "starting_structure": "a measured one from the Crystallography Open Database"}, "values": {"volume_in_a_learned_potential_at_its_own_relaxed_structure_in_Å³_per_atom": 24.44, "formation_energy_in_a_learned_potential_at_its_own_relaxed_structures_in_eV_per_atom": -0.753, "energy_above_competing_phases_in_a_learned_potential_at_its_own_relaxed_structures_in_meV_per_atom": 8}, "notes_on_the_results": {"notes": ["Learned potentials relaxed the crystal again, with its symmetry kept, so the structure and all values here come from their relaxations and not from DFT's. They give no moments and no gap. This is PET-OMATPES's structure.", "Relaxed CeSi: space group Pnma, 8 atoms in the primitive cell, 24.44 Å³ per atom, 5.71 g/cm³", "{\"group\": \"Pnma\", \"cell\": {\"a\": 8.296, \"b\": 3.956, \"c\": 5.956}, \"sites\": [[\"Ce\", \"4c\", 0.1803, 0.25, 0.1143], [\"Si\", \"4c\", 0.0321, 0.25, 0.6156]]}", "Neighbours: Ce has 7 Si (4 at 3.10, 2 at 3.22 and 1 at 3.23 Å) and 8 Ce (4 at 3.76, 2 at 3.84 and 2 at 3.96 Å). Si has 2 Si at 2.47 Å (107° apart) and 7 Ce (4 at 3.10, 2 at 3.22 and 1 at 3.23 Å).", "PET-OMATPES | r²SCAN | Pnma | 24.44 | −0.753 | −23 | 8", "PET-OMat | PBE | Pnma | 23.28 | −0.660 | −23 | 0", "MACE-MPA-0 | PBE | Pnma | 23.03 | −0.660 | −27 | 2", "Each potential's energies are on its own scale. It relaxed the elements too, and the listed phases that were likeliest to compete: 9 compounds of other formulas and 2 other structures of this formula. In PET-OMATPES the energy above these competing phases is 8 meV per atom, which is the height above the lowest other listed structure.", "In PET-OMATPES, the lowest mixture is 56% Ce₅Si₄ (structure by analogy, space group Pnma) and 44% Ce₃Si₄ (from Alexandria, space group Immm), by atoms. In PET-OMat and MACE-MPA-0, it is 56% Ce₅Si₄ (structure by analogy, space group P2_1/c) and 44% Ce₃Si₄ (from Alexandria, space group Immm), by atoms. In each potential, the formula's lowest other listed structure is CeSi (structure by analogy, space group Cmcm).", "Relaxing the crystal took 13 steps in PET-OMATPES (from PET-OMat's result), 13 steps in PET-OMat and 14 steps in MACE-MPA-0."]}, "run_times": {"this_calculation": ["The learned potentials MACE-MPA-0, PET-OMat and PET-OMATPES, relaxation in each, 15 runs: from 12 s (1 atom) to 36 s (36 atoms) on 4 vCPUs, summing to 6.0 min.", "The learned potentials MACE-MPA-0, PET-MAD, PET-OMat and PET-OMATPES, relaxation in each (2 atoms): 22 s on 4 vCPUs (AMD EPYC).", "Together these used 26 vCPU-minutes."]}}